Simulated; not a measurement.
{"formula": "VMo4Ir5", "space_group": "P4/mmm", "property": "optical response and colour of a metal", "method": {"name": "r²SCAN", "program": "dft", "known_error": "In our tests on 21 metals, its reflectance near 633 nm missed the measured one by 4 percentage points in the median, but by 19 to 28 in copper, TiN and AuAl₂, and in an earlier test by 38 in VN."}, "notes": ["The spectrum is that of independent particles, without local fields or spin–orbit coupling. The free electrons' damping isn't calculated, but taken as 0.1 eV. The transitions between bands are smeared by 0.1 eV, and their lifetimes, which would smooth peaks and dips, are left out.", "A reflectance is a flat surface's at normal incidence, and the colour is that of its mirror reflection in daylight. They and ε are means over polarisations. The film is free-standing and has that mean ε, and the sunlight is AM1.5G. The sphere is far smaller than the wavelength, and a value for a range is a mean over photon energy. The dip is the lowest clear local minimum from 390 to 750 nm, and its place is only rough.", "The lowest plasmon is taken as the first energy at which ε₁ rises through zero with an ε₂ under 2, or under 5 if that zero is sharp. The strongest peak of energy loss can lie far higher. Over 8 eV ε₁ often grazes zero, so the plasmon can be many eV wide, and another zero could have counted. Its energy hasn't been tested against measurement."], "caution": "The crystal's structure or ground state is in some doubt; see the notes after the results.", "structure": {"cell": {"a": 2.748, "c": 19.237}, "sites": [["V", "1a", 0, 0, 0], ["Mo", "2g", 0, 0, 0.1959], ["Mo", "2g", 0, 0, 0.3987], ["Ir", "1d", 0.5, 0.5, 0.5], ["Ir", "2h", 0.5, 0.5, 0.0948], ["Ir", "2h", 0.5, 0.5, 0.2973]], "relaxed_in": "r²SCAN", "starting_structure": "a calculated one from the Alexandria database"}, "values": {"unscreened_plasma_energy_of_free_electrons_eV": 7.03, "least_unscreened_plasma_energy_over_polarisations_eV": 5.74, "polarisation_of_plasmon_and_onset": "across c", "lowest_plasmon_eV": 13.18, "interband_onset_eV": null, "reflectance_percent": {"450 nm": 63, "550 nm": 62, "633 nm": 61, "650 nm": 61}, "permittivity_at_633_nm": {"ε1": 3.9, "ε2": 34}, "dip_in_reflectance": {"wavelength_nm": 600, "reflectance_percent": 60}, "interband_ε2": {"0.5 eV": 44, "0.75 eV": 37, "1 eV": 41, "1.25 eV": 36, "1.5 eV": 36, "2 eV": 34, "3 eV": 28, "5 eV": 14}, "colour_CIELAB": {"L*": 83, "a*": -2, "b*": -1, "C*": 2}, "sunlight_absorbed_by_an_opaque_piece_percent": 33, "daylight_through_a_10_nm_film_percent": 10, "width_of_hyperbolic_range_eV": 0.0, "absorption_of_a_small_sphere_in_water_um2_per_um3": {"400 to 700 nm": 7.7, "700 to 1350 nm": 3.6}, "mean_interband_ε2_from_800_to_2500_nm": 38}, "ground_state": {"method": "r²SCAN", "program": "dft", "energy_above_hull_meV_per_atom": 30, "magnetic_order": "none", "kind_of_order_is_decided_in_this_method": false}, "notes_on_the_results": {"notes": ["The free electrons' plasma energy is 7.03 eV (7.6 across c and 5.7 along c). The plasmon is given for light polarised across c, where the crystal conducts best. That polarisation's ε₁ first rises through zero at 1.97 eV, but with an ε₂ of 34 that is too damped to count as a plasmon. The lowest zero that is sharp, or has little loss, is the plasmon at 13.18 eV.", "For light polarised across c, the ε₂ of the transitions between bands is already over 1 at 0.3 eV, the lowest energy that is looked at, so no onset is given. A clear window, in which it stays under 1 just above the plasmon, is looked for only where the plasmon lies under 5 eV.", "At 633 nm, by axis, ε is −0.25 + 34i across c and 12 + 35i along c. Depending on the polarisation, it reflects 62% across c and 58% along c, a contrast of 4 points.", "The absorption of a small sphere of it in water has no strong, clear peak between 0.5 and 5 eV, but rises to 32 μm² per μm³ by 5 eV. The sphere's plasmon needs ε₁ near −3.5 and a small ε₂.", "From 1.21 eV to 1.97 eV, ε₁ is negative for one polarisation and positive for another. But to count as hyperbolic it has to be larger in size than ε₂ in both, and no such range is 0.05 eV wide. Within that stretch it comes nearest at 1.34 eV, where ε is −7.2 + 42i across c and 5.2 + 31i along c.", "The remaining notes are on the crystal's structure and ground state.", "The magnetic order is undecided, since the lowest states are too close to rank with confidence."]}, "run_times": {"this_property": ["r²SCAN single point with independent-particle optics (10 atoms, 484 k-points, 242-point k-mesh for the optics, 175 bands, k·p interpolation between the k-points): 3.6 min on 4 vCPUs (AMD EPYC)."]}}